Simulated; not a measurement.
{"formula": "SrCa(O2)2", "space_group": "C2/m", "property": "effective masses", "method": {"name": "r²SCAN without spin–orbit coupling or phonons, as the bare bands' conductivity masses, averaged over each edge's carriers at 300 K", "program": "The DFT code and BoltzTraP2 26.3.1", "known_error": "In our tests against HSE06 with spin–orbit coupling, r²SCAN's mean masses were 8% off for the electrons of 12 semiconductors and 13% off for the holes of nine, which were mostly too light."}, "notes": ["A carrier's mass is the harmonic mean over directions.", "The distance to the next band is the least at one k-point, among the states within 0.1 eV of the edge.", "Coordinates of k are in the reciprocal axes of the conventional cell.", "The remaining notes are on the crystal's structure and ground state.", "The gap in r²SCAN is typically 20 to 30% too narrow, by our tests."], "structure": {"cell": {"a": 6.164, "b": 4.777, "c": 5.591, "beta": 92.58}, "sites": [["Sr", "2a", 0, 0, 0], ["Ca", "2d", 0, 0.5, 0.5], ["O", "4i", 0.1102, 0, 0.452], ["O", "4i", 0.4127, 0, 0.0882]], "relaxed_in": "r²SCAN", "starting_structure": "a calculated one from the Open Quantum Materials Database"}, "values": {"electron_mass_mₑ": 0.75, "electron_masses_by_direction_mₑ": {"at 32° from a": 0.34, "at 32° from the normal to the ab plane": 1.0, "along b": 27}, "electron_density_of_states_mass_mₑ": 2.8, "effective_density_of_conduction_states_at_300_K_per_cm3": 1.2e+20, "conduction_bottom_at": "near k = (0.53, 0.03, −0.47)", "distance_to_the_next_conduction_band_eV": 2.07, "hole_mass_mₑ": 2.4, "hole_masses_by_direction_mₑ": {"at 4° from a": 1.2, "along b": 4.0, "at 4° from the normal to the ab plane": 5.4}, "hole_density_of_states_mass_mₑ": 5.8, "effective_density_of_valence_states_at_300_K_per_cm3": 3.5e+20, "valence_top_at": "zone-boundary point k = (1, 0, 0)", "distance_to_the_next_valence_band_eV": 0.29}, "ground_state": {"method": "r²SCAN", "program": "dft", "energy_above_hull_meV_per_atom": 37, "magnetic_order": "none"}, "notes_on_the_results": {"notes": ["The remaining notes are on the crystal's structure and ground state.", "Another structure of this formula, one from OQMD in space group C2, lies 19 meV per atom below the crystal."]}, "run_times": {"this_property": ["r²SCAN single point with band energies, 6 runs (6 atoms, 100 k-points): from 7 s (bands at 2 k-points) to 18 s (bands at 320 k-points) on 4 vCPUs, summing to 68 s.", "BoltzTraP2, band interpolation and Boltzmann transport (6 atoms, 4 bands, 679 irreducible k-points): 13 s on 4 vCPUs (Intel Xeon).", "Together these used 5.4 vCPU-minutes."]}}